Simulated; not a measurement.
{"formula": "FeAl12", "space_group": "Im-3", "property": "magnetocrystalline anisotropy and orbital moments", "method": {"name": "r²SCAN with spin–orbit coupling, by second variation with a local stand-in for r²SCAN's exchange–correlation kernel in the spins' response", "program": "dft", "known_error": "We haven't tested its orbital moments against measurements."}, "notes": ["In the calculated order, spins are opposed in all of the Fe–Fe pairs at 6.43 Å and in none at 7.43 Å. The real crystal's pattern can be another.", "Orbital moments are means over a site's atoms, within atomic spheres, in second variation, and positive where parallel to the atom's spin.", "The finest k-mesh has 125 points, with 221 empty bands and a smearing of 0.1 eV.", "The remaining notes are on the crystal's structure and ground state.", "r²SCAN puts the magnetic metals Cr, Fe and Co too low in energy beside many of their compounds, so one that has been made can seem unstable, most of all where that element is among its competing phases.", "r²SCAN can give a metal moments that are too large, or that the real one lacks, and can choose the wrong order."], "values": {"anisotropy_constant_MJ_per_m3": null, "orbital_moments_μB": {"spins along a": {"Fe": 0.026}}}, "structure": {"cell": {"a": 7.426}, "sites": [["Fe", "2a", 0, 0, 0], ["Al", "24g", 0, 0.1874, 0.3051]], "relaxed_in": "r²SCAN", "starting_structure": "a calculated one, made by putting other elements into a structure from the Materials Project or the Crystallography Open Database and relaxing it with the learned potential PET-OMat"}, "ground_state": {"method": "r²SCAN", "program": "dft", "energy_above_hull_meV_per_atom": 24, "magnetic_order": "antiferromagnetic"}, "notes_on_the_results": {"notes": ["Spin–orbit coupling is added to the collinear state by second variation. In r²SCAN the spin moments within atomic spheres are Fe ±1.52 μB.", "The crystal and its order are cubic, so to second order in the coupling no direction is favoured. The fourth-order constant that is left isn't calculated. In a metal it is usually some hundredths of a MJ/m³, but can be much more where an atom has a large orbital moment."]}, "run_times": {"this_property": ["r²SCAN single point with force-theorem magnetic anisotropy (26 atoms, 5×5×5 k-mesh, spin-polarised): 28 s on 16 vCPUs (AMD EPYC)."]}}